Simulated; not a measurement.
{"formula": "La2AgInTe5", "space_group": "Cmc2_1", "property": "orbital make-up of the electronic states", "method": {"name": "r²SCAN+rVV10, with Löwdin's projections of the states", "program": "our DFT code", "known_error": "In our tests on 61 crystals, our DFT code and VASP agreed within 0.05 eV on a centre and 1 point on a share nine times in ten, but another choice of orbitals often changes a share by 10 to 60% of itself, and typically moves a centre by 0.1 eV, or by 0.3 for an early metal's d and 0.7 for a metal's p."}, "notes": ["Our DFT code projects the states on free atoms' orbitals, made orthogonal by Löwdin's method, and our own script averages over energy, so counts and shares are approximate.", "A shell's centre is the mean energy of the middle 80% of its filled states, over all its element's atoms, and its marks are the means around their 10% and 90% points. Its count includes its share of the bonds, so a formally empty shell has one too.", "Energies are from the valence-band top, and states are counted down to −12 eV, or −17 for La 5d, In 5s, In 5p, Te 5s and Te 5p. A shell may have gaps between its marks, so its centre is a mean and needn't be a level. Weight in a distant band can pull a mark far out, and the centre too.", "The shares of the highest filled and the lowest empty state are means over any states that are degenerate with them. Those within 0.3 eV can differ, since a flatter band nearby can outweigh that state.", "The rest of the states lies in shells that aren't named, such as most elements' outer s, or in no orbital, as between the atoms. Most metals' empty p shells aren't projected on, so their neighbours' counts and shares take in part of that weight.", "The d shell of La is wide enough to take in part of the neighbours' states, so its weight in the filled states can be too high.", "The f shell of La is empty in the free atom, so its count is mixed in from other states, and its weight in the filled states depends much on the projection.", "r²SCAN puts the empty f levels of La too low, so their share of the lowest empty states can be too high.", "These states are calculated without spin–orbit coupling, which would split In 5p and Te 5p.", "The remaining notes are on the crystal's structure and ground state.", "r²SCAN+rVV10 puts Cu's and Ag's filled d levels too high, so such a compound's gap is typically 0.6 to 1.1 eV too narrow, and can close."], "values": {"filled_shells": {"Ag 4d": {"electrons_per_atom": 9.9, "centre_eV": -3.91, "lower_mark_eV": -4.4, "upper_mark_eV": -2.4}, "La 5d": {"electrons_per_atom": 1.9, "centre_eV": null, "lower_mark_eV": null, "upper_mark_eV": -0.9}, "La 4f": {"electrons_per_atom": 0.2, "centre_eV": -1.47, "lower_mark_eV": -4.1, "upper_mark_eV": -0.4}, "In 5s": {"electrons_per_atom": 1.1, "centre_eV": -6.13, "lower_mark_eV": -11.5, "upper_mark_eV": -2.6}, "In 5p": {"electrons_per_atom": 1.8, "centre_eV": null, "lower_mark_eV": null, "upper_mark_eV": -1.3}, "Te 5s": {"electrons_per_atom": 1.7, "centre_eV": -10.83, "lower_mark_eV": -11.6, "upper_mark_eV": -8.5}, "Te 5p": {"electrons_per_atom": 4.5, "centre_eV": -2.35, "lower_mark_eV": -4.5, "upper_mark_eV": -0.7}}, "shares_within_0.3_eV_of_the_valence_band_top_percent": {"Te 5p": 77, "La 5d": 6, "Ag 4d": 5, "La 4f": 4, "In 5p": 3, "Te 5s": 1, "In 5s": 1, "the rest": 3}, "shares_within_0.3_eV_of_the_conduction_band_bottom_percent": {"La 5d": 31, "Te 5p": 24, "In 5s": 24, "La 4f": 6, "Te 5s": 4, "In 5p": 3, "the rest": 7}, "shares_of_the_highest_filled_state_percent": {"Te 5p": 79, "Ag 4d": 5, "La 5d": 4, "In 5p": 4, "La 4f": 4, "Te 5s": 2, "the rest": 2}, "shares_of_the_lowest_empty_state_percent": {"Te 5p": 32, "In 5s": 31, "La 5d": 17, "Te 5s": 8, "La 4f": 4, "In 5p": 4, "the rest": 4}}, "structure": {"cell": {"a": 4.433, "b": 19.508, "c": 12.926}, "sites": [["Ag", "4a", 0, 0.226, 0], ["La", "4a", 0, 0.1202, 0.279], ["La", "4a", 0, 0.1243, 0.658], ["In", "4a", 0, 0.4103, 0.4492], ["Te", "4a", 0, 0.0353, 0.0525], ["Te", "4a", 0, 0.298, 0.6387], ["Te", "4a", 0, 0.2988, 0.3139], ["Te", "4a", 0, 0.3657, 0.97], ["Te", "4a", 0, 0.49, 0.2591]], "relaxed_in": "r²SCAN+rVV10", "starting_structure": "a calculated one from the Alexandria database"}, "ground_state": {"method": "r²SCAN+rVV10", "program": "our DFT code", "energy_above_hull_meV_per_atom": 49, "magnetic_order": "none"}, "notes_on_the_results": {"notes": ["Part of La 5d lies far down, among the s bands, which pull its lower mark down to −9.0 eV, and can pull its centre too, which comes out at −2.82 eV, so neither is given as a value.", "Part of In 5p lies far down, among the s bands, which pull its lower mark down to −11.1 eV, and can pull its centre too, which comes out at −4.88 eV, so neither is given as a value."]}, "run_times": {"this_property": ["Our DFT code, r²SCAN+rVV10 single point with density of states (18 atoms, 147 k-points, 845-point k-mesh for the density of states): 3.8 min on 16 vCPUs (AMD EPYC)."]}}